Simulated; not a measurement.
{"formula": "NaPd3Si2", "space_group": "Imm2", "property": "electric field gradients and quadrupole couplings", "method": {"name": "r²SCAN", "program": "our DFT code", "known_error": "In our tests on 74 crystals, 83 quadrupole couplings of various elements lay typically 10% from the measured ones, and within 25% four times in five, though small ones can be far off."}, "notes": ["The gradients are for atoms at rest. Vzz is the tensor's principal value of largest size. A coupling is the size of eQVzz/h, for the isotope's tabulated quadrupole moment Q (Stone, IAEA, INDC(NDS)-0833, 2021). A site's number counts its element's sites in the structure's order."], "caution": "Some of these results are doubtful; see the notes after them.", "structure": {"cell": {"a": 7.06, "b": 9.747, "c": 5.695}, "sites": [["Na", "2a", 0, 0, 0], ["Na", "2b", 0, 0.5, 0.4355], ["Pd", "4c", 0.2159, 0, 0.4843], ["Pd", "8e", 0.2008, 0.2494, 0.2281], ["Si", "4d", 0, 0.1906, 0.5551], ["Si", "4d", 0, 0.3453, 0.9216]], "relaxed_in": "r²SCAN", "starting_structure": "a calculated one from the Materials Project"}, "values": {"sites": {"Na1": {"Vzz_1e21_V_per_m2": 0.91, "asymmetry": 0.17, "Vzz_axis": "along a", "isotope": "23Na", "quadrupole_coupling_size_MHz": 2.29, "highest_NQR_line_MHz": 1.15}, "Na2": {"Vzz_1e21_V_per_m2": 0.85, "asymmetry": 0.99, "isotope": "23Na", "quadrupole_coupling_size_MHz": 2.15, "highest_NQR_line_MHz": 1.24}, "Pd1": {"Vzz_1e21_V_per_m2": -2.89, "asymmetry": 0.92, "isotope": "105Pd", "quadrupole_coupling_size_MHz": 46.1, "highest_NQR_line_MHz": 12.4}, "Pd2": {"Vzz_1e21_V_per_m2": 4.01, "asymmetry": 0.92, "isotope": "105Pd", "quadrupole_coupling_size_MHz": 63.9, "highest_NQR_line_MHz": 17.1}, "Si1": {"Vzz_1e21_V_per_m2": -2.27, "asymmetry": 0.36}, "Si2": {"Vzz_1e21_V_per_m2": -3.03, "asymmetry": 0.97}}}, "ground_state": {"method": "r²SCAN", "program": "our DFT code", "energy_above_hull_meV_per_atom": 0, "magnetic_order": "none"}, "notes_on_the_results": {"notes": ["The gradient at Pd1 and Pd2 is what is left of large parts that cancel. In our repeats of gradients over 0.3 × 10²¹ V/m² that passed our other checks, our DFT code's and VASP's sizes differed by over a quarter at 3 of 36 sites of Pd and 12 of 55 of Pt.", "At Pd1, Pd2, Si1 and Si2, a coarser mesh of k-points may change the gradient by up to a quarter, or by 0.04 × 10²¹ V/m² where it is small.", "Where the asymmetry is near 1, Vzz's sign and axis say little."]}, "run_times": {"this_property": ["Our DFT code, r²SCAN single point with electric field gradients, 2 runs (12 atoms): 12 s (576 k-points) and 20 s (1,152 k-points) on 16 vCPUs (AMD EPYC)."]}}